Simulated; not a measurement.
{"formula": "Mn4Nb2O9", "space_group": "P-3c1", "property": "the electronic and static permittivities, Born charges and optical vibrations at Γ", "method": {"name": "the dielectric response, starting from the crystal as relaxed in LDA", "program": "our DFT code", "run_in": "LDA", "as_run": ["Our DFT code calculated the response to a field and the vibrations at Γ by perturbation theory in LDA, for the relaxed crystal, in its magnetic order."], "by_quantity": ["birefringence: LDA, of the electrons alone, at long wavelengths; in size", "refractive index: LDA, of the electrons alone, at long wavelengths"], "in_general": "Perturbation theory gives the electronic permittivity and, except in most magnets, the Born charges. Where it can't take the ground state's functional, another stands in. Harmonic vibrations give the ions' part. Against measurements, r²SCAN's electronic permittivity was typically 5% off (HSE06's 2%), at worst 31% high or 66% low, and the top frequency 3%. Across 120 crystals, r²SCAN's static permittivity was typically 4% off below 20, and 21% above. Our DFT code gives the electrons' response and force constants. A repeat uses VASP. Our own scripts take slopes where runs give only forces or Berry phases, impose symmetry and sum rules, find the modes, and apply Gonze and Lee's formulas.", "caveats": ["In our tests r²SCAN's ε∞ was 7% above measurement in GaAs, but 29% in Cu₂O, whose band edge has d states."]}, "notes": ["Our DFT code calculated the response to a field and the vibrations at Γ by perturbation theory in LDA, for the relaxed crystal, in its magnetic order."], "caution": "Some of these results are doubtful; see the notes after them.", "values": {"electronic_permittivity": 13.02, "static_permittivity": 28.8, "refractive_index": 3.608, "birefringence": 0.185, "lowest_optical_vibration_at_Γ_in_cm⁻¹": 64, "highest_vibration_at_Γ_without_the_longitudinal_shift_in_cm⁻¹": 654, "highest_vibration_at_Γ_with_the_longitudinal_shift_in_cm⁻¹": 654}, "structure": {"cell": {"a": 5.117, "c": 14.129}, "sites": [["Mn", "4d", "1/3", "2/3", 0.0157], ["Mn", "4d", "1/3", "2/3", 0.3055], ["Nb", "4c", 0, 0, 0.1426], ["O", "6f", 0.2896, 0, 0.25], ["O", "12g", 0.0216, 0.3461, 0.916]], "relaxed_in": "LDA", "starting_structure": "a measured one from the Crystallography Open Database"}, "notes_on_the_results": {"notes": ["Electronic permittivity ε∞, with the ions held: 13.46 in the plane of a and b and 12.14 along c, with a mean of 13.02. Well below the gap and above the vibrations, the mean gives a refractive index of 3.608, and the birefringence is 0.185, with the lower index for a field along c. In LDA, whose gaps are usually too narrow, the least direct gap is only 0.87 eV, so the index and the figures that follow from it may be too large. In our tests r²SCAN's ε∞ was 7% above measurement in GaAs, but 29% in Cu₂O, whose band edge has d states.", "Born charges in e, as means over directions: Mn1 +2.76, Mn2 +2.39 (principal values +1.94, +2.62 and +2.62), Nb +6.27, O1 −2.61 (principal values −3.34, −2.78 and −1.72), O2 −2.50 (principal values −4.09, −2.00 and −1.41).", "Static permittivity, with the ions free and the cell held: 27.0 in the plane of a and b and 32.2 along c, with a mean of 28.8. Of the 15.7 that the ions add to the mean, 3.99 comes from the vibration at 239 cm⁻¹ (kinetic energy 74% O and 25% Nb), 1.83 from that at 241 cm⁻¹ (72% O and 25% Mn) and 1.42 from that at 352 cm⁻¹ (88% O). The lowest vibration that adds 0.1 or more is at 64 cm⁻¹ (41% Mn, 35% Nb and 23% O), and adds 0.52. The polar vibrations' mean frequency, weighted by what each adds and taken over inverse squares, is 210 cm⁻¹.", "Optical vibrations at Γ, without the longitudinal shift, run from 64 to 654 cm⁻¹, and number 87. The lowest one's kinetic energy is 41% Mn, 35% Nb and 23% O, and the highest one's 97% O. With the field that a long polar wave brings, the polar vibrations reach 648 cm⁻¹ at most, so the highest frequency is still the 654 of one that isn't polar."], "on_the_method": {"caveats": ["In LDA, whose gaps are usually too narrow, the least direct gap is only 0.87 eV, so the index and the figures that follow from it may be too large."]}}, "run_times": {"this_calculation": ["Our DFT code, LDA DFPT Γ-point phonons, permittivity and Born charges with their ground state (30 atoms, 72 k-points, 400-point k-mesh for the field's response in a reduced basis, spin-polarised): 62 min on 16 vCPUs (AMD EPYC)."]}}